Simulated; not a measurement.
{"material": "anatase TiO₂ with 2 Al for Ti and 1 O vacancy in 12 formula units, with its cations in a quasi-random order, stress-free", "wanted": "its permittivity, soft modes and gap, as a capacitor's dielectric", "series": ["anatase TiO₂ with n times 2 Al for Ti and 1 O vacancy, with its cations in a quasi-random order, stress-free: the share changes"], "method": "Plane-wave PAW DFT in VASP 6.6.1 (a patched build, r10), at 0 K and without spin, in a neutral periodic cell, Ti₁₀Al₂O₂₃. It has a cutoff of 600 eV, mostly the GW potentials, a correction for Pulay stress, and 16 k-points, moved a quarter of a step off Γ. Its cations' order is the one in that cell whose pair correlations are nearest to a random alloy's. The learned potential PET-MAD relaxed all 12 distinct arrangements of its vacancies. It then searched for distortions from 202 shaken starts, and PBEsol relaxed its lowest 3 minima and went on from the lowest. The arrangements had two searches, of which the second and longer favoured symmetric ones, and replaced the first only if PBEsol put it 3 meV per formula unit lower. Each functional relaxed the atoms and the lattice itself, and went on downhill wherever a vibration at Γ was unstable, alone or with a strain, whose stiffness was taken from the learned potential. So only distortions with this cell's period were tried. Force constants are by central differences: along all 102 directions in PBEsol, and along the soft and polar ones (19 in r²SCAN+rVV10 and 29 in the LDA) in the others, with PBEsol's between the rest. Optical permittivities and Born charges are by perturbation theory, which VASP doesn't have for meta-GGAs. So each permittivity that is labelled r²SCAN+rVV10 has that functional's structure and forces, but PBEsol's optical part and Born charges on that structure. For fields of 1 MV/cm, the atoms are relaxed at fixed strain under the field's forces on their zero-field Born charges, with the symmetry that the field leaves. Gaps are on a finer mesh through Γ. A hybrid's is for the r²SCAN+rVV10 structure, as PBEsol's gap there plus the hybrid's change from it on a coarse mesh. The dielectric-dependent hybrid is PBE0 with its share of exact exchange set to 1 over PBEsol's mean optical permittivity there.", "definitions": "Permittivities are relative and at fixed strain, for one domain with classical ions at 0 K, and have no part from moving walls, hopping defects or carriers. a, b and c are the conventional axes of the ideal anatase structure, as this cell deforms them. Where it shears them, values along a, b and c are along the three perpendicular directions that lie nearest to them. A mean is a third of the trace. A numerical range is for every force constant being 0.1 eV/Å² stiffer or softer, and a permittivity is given as over a value where a direction that carries a dipole is too flat to resolve. The permittivity between two fields is the change in electric displacement over the change in field, each applied to the relaxed cell. An axis's soft mode is the lowest transverse vibration that gives at least a tenth of the ions' permittivity along it, or else the one that gives most. Where several give about a tenth, a slight change in the forces can change which that is. A negative frequency is an imaginary one. A polar distortion is one that allows a polarisation which the ions on their ideal sites wouldn't, and may be only a dopant's off-centring. Shifts are from the nearest ideal sites, less the anions' mean shift. Their polarisation has no part from the electrons, and includes that of the atoms that move around a dopant or vacancy, which isn't ferroelectricity. Space groups hold within 0.012 Å, and coordinations are Hoppe's effective ones. A cell's framework is the bonds of the cations on Ti's sites, up to 1.3 times each one's mean length. The cell counts as its phase while it keeps most of the ideal framework's bonds, gains few others, and keeps roughly its shape, so it may be tilted, distorted, or rebuilt around a dopant.", "known_errors": ["Against measurements, where the first method is judged by marks that were set beforehand. In these checks alone, a cell with any polar distortion counts as having a 1/ε of 0, since none of the measured crystals is ferroelectric.", "1/ε of rutile, anatase, SnO₂ and GeO₂ at room temperature, in r²SCAN+rVV10, PBEsol and the LDA: 7 values are off by a mean 27%, 31% and 21%, or with signs −23%, −31% and −19% (mark 20%). That misses.", "1/ε of rutile, titanates and BaZrO₃ under 50 K, in r²SCAN+rVV10, PBEsol and the LDA: 6 values are off by a mean 32%, 49% and 31%, or with signs −27%, −49% and −2.7% (mark 20%). That misses.", "1/ε between undoped oxides or their axes, in r²SCAN+rVV10, PBEsol and the LDA: 20 changes are off by 23%, 24% and 26% of their mean size (mark 50%); the sign is right in 20, 20 and 20 of 20 (mark 80%). That passes. Scored again afterwards, with each polar cell's own permittivity: 20 changes are off by 24%, 26% and 26% of their mean size; the sign is right in 20, 19 and 20 of 20.", "1/ε with doping or alloying, in rutile, perovskites and MgO, where Al in rutile has only a sign, in r²SCAN+rVV10, PBEsol and the LDA: 7 changes are off by 132%, 122% and 136% of their mean size (mark 50%); the sign is right in 8, 5 and 7 of 10 (mark 80%). That misses. Scored again afterwards, with each polar cell's own permittivity: 7 changes are off by 62%, 72% and 63% of their mean size; the sign is right in 8, 6 and 7 of 10.", "SrTiO₃'s permittivity between ±1 MV/cm at room temperature, from a fit that is probably extrapolated, and which of two directions in rutile a field lowers more, in r²SCAN+rVV10, PBEsol and the LDA: 1 value is off by 39%, 54% and 17%, or with signs 39%, 54% and 17% (mark 30%); the sign is right in 1, 1 and 1 of 1 (mark 100%). That misses.", "Undoped oxides' soft modes at room temperature, in r²SCAN+rVV10, PBEsol and the LDA: 11 values are off by a mean 17%, 27% and 15%, or with signs −14%, −27% and −9% (mark 15%). That misses.", "Undoped oxides' lattice constants at room temperature, in r²SCAN+rVV10, PBEsol and the LDA: 12 values are off by a mean 0.2%, 0.3% and 1.2%, or with signs −0.2%, −0.3% and −1.2% (mark 0.5%). That passes.", "Undoped oxides' optical permittivity, which for the first method is PBEsol's on its structure, in r²SCAN+rVV10, PBEsol and the LDA: 7 values are off by a mean 15%, 16% and 15%, or with signs 15%, 16% and 15% (mark 10%). That misses.", "Undoped oxides' gaps, mostly optical ones, in HSE06, the dielectric-dependent hybrid, r²SCAN+rVV10, PBEsol and the LDA: 18 values are off by a mean 8%, 6%, 29%, 42% and 40%, or with signs −2.6%, 3.0%, −29%, −42% and −40% (mark 10%); 11 changes are off by 38%, 20%, 38%, 48% and 43% of their mean size (mark 50%); the sign is right in 10, 11, 10, 9 and 10 of 11 (mark 80%). That passes.", "A ferroelectric cell's permittivity is that of one frozen domain. So a dopant or strain that makes it more polar can lower it here, and yet raise it at room temperature, by bringing the Curie point nearer. No such permittivity has a check against measurements.", "A finer k-mesh moved a soft mode's force constant by up to 0.1 eV/Å² in rutile, anatase and SrTiO₃, which is about 3% of a permittivity of 100, and 30% of one of 1,000. Equivalent axes can differ by as much. Four cases were repeated whole on finer meshes, which moved their gaps by under 1%.", "In the first 63 repeats in Quantum ESPRESSO, with other potentials, PBEsol's 1/ε differed by a median 3%. Soft crystals differed more: KTaO₃'s permittivity was about 330 here and 2,500 there, and BaO's 109 and 75.", "A doped cell is one arrangement, and not an average over them. So the arrangement, and the cell's shape, can decide the sign of a change, and of a trend with the share.", "The learned potential slightly favours polar forms. Of the first 135 cells that were searched again from another seed, two ended lower, by 1 and 4 meV per formula unit. "], "static_permittivity_along_a_b_c": {"r²SCAN+rVV10": [31.0, 39.4, 20.6], "PBEsol": [32.8, 44.8, 21.6], "LDA": [29.2, 35.9, 20.4]}, "mean_static_permittivity": {"r²SCAN+rVV10": 30.3, "PBEsol": 33.1, "LDA": 28.5}, "optical_permittivity_along_a_b_c": {"PBEsol on the r²SCAN+rVV10 structure": [5.8, 5.45, 5.49], "PBEsol": [5.79, 5.42, 5.48], "LDA": [5.82, 5.46, 5.5]}, "along b (the most polarisable axis in PBEsol)": {"static_permittivity's_numerical_range": {"r²SCAN+rVV10": [38.6, 40.4], "PBEsol": [43.7, 46.0], "LDA": [35.2, 36.7]}, "permittivity_between_fields_of_±1_MV_per_cm": {"r²SCAN+rVV10": 39.1, "PBEsol": 44.1, "LDA": 35.8}, "energy_stored_in_each_field_J_per_cm3": {"r²SCAN+rVV10": [1.67, 1.66], "PBEsol": [1.89, 1.88], "LDA": [1.54, 1.53]}}, "soft_mode_along_a_b_c_per_cm": {"r²SCAN+rVV10": [284, 121, 430], "PBEsol": [273, 116, 362], "LDA": [481, 118, 357]}, "its_share_of_the_ions'_permittivity": {"r²SCAN+rVV10": [0.12, 0.12, 0.1], "PBEsol": [0.12, 0.23, 0.1], "LDA": [0.11, 0.16, 0.14]}, "the_cell's_lowest_and_highest_optical_vibration_per_cm": {"PBEsol": [84, 908]}, "gap_eV": {"r²SCAN+rVV10": 3.07, "PBEsol": 2.67, "LDA": 2.68, "HSE06": 4.27, "dielectric-dependent hybrid": 4.34}, "dielectric-dependent_hybrid's_share_of_exact_exchange": 0.179, "space_group": {"r²SCAN+rVV10": "P1, whose arrangement is itself polar", "PBEsol": "P1, whose arrangement is itself polar", "LDA": "P1, whose arrangement is itself polar"}, "a_b_c_A": {"r²SCAN+rVV10": [3.709, 3.825, 9.592], "PBEsol": [3.708, 3.829, 9.609], "LDA": [3.68, 3.795, 9.529]}, "angles_deg": {"r²SCAN+rVV10": [89.5, 90.0, 90.3], "PBEsol": [89.4, 90.0, 90.2], "LDA": [89.5, 90.0, 90.2]}, "volume_per_formula_unit_A3": {"r²SCAN+rVV10": 34.01, "PBEsol": 34.11, "LDA": 33.27}, "what_explains_them_in_r²SCAN+rVV10": {"by_element": {"Ti": {"mean_bond_A": 1.923, "shortest_bond_A": 1.751, "coordination": 5.5, "largest_shift_A": 0.32, "mean_PBEsol_born_charge_along_a_b_c_e": [6.01, 5.42, 5.39]}, "Al": {"mean_bond_A": 1.868, "shortest_bond_A": 1.77, "coordination": 5.5, "largest_shift_A": 0.38, "mean_PBEsol_born_charge_along_a_b_c_e": [3.75, 3.55, 3.42]}, "O": {"largest_shift_A": 1.03, "mean_PBEsol_born_charge_along_a_b_c_e": [-2.94, -2.67, -2.64]}}, "framework's_bonds": {"ideal": 69, "lost": 1, "new": 0}, "cations_on_the_sites_beside_each_anion_vacancy": ["Ti Ti Ti"], "valence_edge": {"over_the_mean_potential_at_the_oxygen_cores_eV": 122.2, "elements'_shares": {"O": 0.96}}, "conduction_edge": {"over_the_mean_potential_at_the_oxygen_cores_eV": 125.27, "elements'_shares": {"Ti": 0.93, "O": 0.07}}}, "changes": {"from": "anatase TiO₂, stress-free", "1000 over the mean static permittivity": {"r²SCAN+rVV10": 12.0, "PBEsol": 10.9, "LDA": 12.7, "methods_agree_on_the_sign": "yes"}, "the permittivity between fields of ±1 MV/cm along the most polarisable axis": {"r²SCAN+rVV10": -18.2, "PBEsol": -18.5, "LDA": -17.3, "methods_agree_on_the_sign": "yes"}, "the gap, in eV": {"r²SCAN+rVV10": 0.52, "PBEsol": 0.53, "LDA": 0.57, "HSE06": 0.58, "dielectric-dependent hybrid": 0.84, "methods_agree_on_the_sign": "yes"}}, "r²SCAN+rVV10_structure": {"cell_A": [[7.418, -0.016, 0.002], [1.843, 5.755, 4.823], [1.868, -5.719, 4.769]], "fractional_positions": {"Ti": "0.0013 0.3345 0.6678; 0.0096 0.9990 0.9588; 0.4944 0.3343 0.6755; 0.3809 0.0761 0.4108; 0.5070 0.9924 0.9912; 0.4929 0.6700 0.3361; 0.3729 0.4078 0.0891; 0.3852 0.7372 0.7443; 0.8711 0.0610 0.4480; 0.8693 0.4582 0.0735", "Al": "0.0047 0.6256 0.3533; 0.8778 0.7459 0.7388", "O": "0.1018 0.1286 0.4669; 0.0978 0.4347 0.1536; 0.3907 0.5362 0.8802; 0.2706 0.2870 0.6291; 0.4678 0.2087 0.8816; 0.6010 0.1234 0.4686; 0.4082 0.1999 0.2081; 0.3980 0.8686 0.5353; 0.2622 0.6272 0.2886; 0.2793 0.9505 0.9415; 0.4870 0.5347 0.5394; 0.6068 0.4522 0.1371; 0.1085 0.7843 0.7755; 0.4789 0.8731 0.2032; 0.8974 0.5619 0.8806; 0.7694 0.2780 0.6429; 0.9728 0.2289 0.9012; 0.9411 0.0134 0.2029; 0.9112 0.8457 0.5188; 0.7769 0.6445 0.2872; 0.7772 0.9563 0.9238; 0.9712 0.5323 0.5555; 0.6117 0.7798 0.7831"}}, "run_times": ["a search with the learned potential PET-MAD (35 atoms): 148 s on 16 vCPUs (Intel Xeon).", "a search with the learned potential PET-MAD (35 atoms): 316 s on 32 vCPUs (AMD EPYC).", "PBEsol relaxation in VASP, 4 runs (35 atoms): 320 to 511 s each on 32 vCPUs (AMD EPYC, Intel Xeon).", "PBEsol forces on displaced atoms in VASP, 17 runs (35 atoms): 1,036 to 3,566 s each on 32 vCPUs (AMD EPYC, Intel Xeon).", "r²SCAN+rVV10 relaxation in VASP, 2 runs (35 atoms): 1,138 to 1,321 s each on 32 vCPUs (AMD EPYC).", "PBEsol permittivity and Born charges by perturbation theory in VASP, 2 runs (35 atoms): 1,672 to 2,257 s each on 32 vCPUs (AMD EPYC, Intel Xeon).", "r²SCAN+rVV10 forces on displaced atoms in VASP, 11 runs (35 atoms): 869 to 1,481 s each on 32 vCPUs (AMD EPYC, Intel Xeon).", "r²SCAN+rVV10 relaxation under constant forces in VASP, 2 runs (35 atoms): 1,276 to 1,658 s each on 32 vCPUs (AMD EPYC).", "r²SCAN+rVV10 levels on a fine mesh in VASP (35 atoms): 762 s on 32 vCPUs (AMD EPYC).", "PBEsol relaxation under constant forces in VASP, 2 runs (35 atoms): 503 to 554 s each on 32 vCPUs (AMD EPYC).", "PBEsol levels on a fine mesh in VASP, 2 runs (35 atoms): 341 to 611 s each on 32 vCPUs (AMD EPYC).", "LDA relaxation in VASP (35 atoms): 547 s on 32 vCPUs (AMD EPYC).", "LDA forces on displaced atoms in VASP, 10 runs (35 atoms): 301 to 1,503 s each on 32 vCPUs (AMD EPYC, Intel Xeon).", "LDA permittivity and Born charges by perturbation theory in VASP (35 atoms): 2,049 s on 32 vCPUs (AMD EPYC).", "LDA relaxation under constant forces in VASP, 2 runs (35 atoms): 330 to 576 s each on 32 vCPUs (AMD EPYC).", "LDA levels on a fine mesh in VASP (35 atoms): 291 s on 32 vCPUs (Intel Xeon).", "HSE06 single point in VASP (35 atoms): 572 s on 32 vCPUs (AMD EPYC).", "dielectric-dependent hybrid single point in VASP (35 atoms): 538 s on 32 vCPUs (AMD EPYC)."]}